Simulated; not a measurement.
{"formula": "As2Se3", "space_group": "Pnma", "property": "band gap under pressure", "method": {"name": "r²SCAN+rVV10, from cells of slightly less and more volume with the shape and atoms relaxed, at 0 K", "program": "dft", "known_error": "In our tests of r²SCAN on nine mostly stiff crystals without moments, the gap's dE/d ln V was on average 1.0 eV from the measured one and its dE/dP 7 meV per GPa, though a soft crystal's error per GPa can be many times that."}, "notes": ["Its molecules, chains or layers are only weakly bound to one another, so the modulus, and any slope per GPa, is rough."], "caution": "Some of these results are doubtful; see the notes after them.", "values": {"gap_slope_with_pressure_meV_per_GPa": -1.0, "gap_slope_with_log_volume_eV": 0.02, "least_direct_gap_slope_with_log_volume_eV": 0.75, "hydrostatic_bulk_modulus_GPa": 21.5}, "measured": ["Measured on As2Se3 (amorphous): bulk modulus 14 GPa (adiabatic).", "Measured on As2Se3 (phase not stated): pressure slope of the gap -100 meV/GPa (single crystal, 80 K, shift of optical absorption edge).", "Measured on As2Se3 (phase not stated): pressure slope of the gap -140 meV/GPa (single crystal, 274 K, absorption edge shift at 2.00 eV photon energy, optical absorption edge)."], "structure": {"cell": {"a": 11.735, "b": 3.711, "c": 11.447}, "sites": [["As", "4c", 0.0521, 0.25, 0.1738], ["As", "4c", 0.3696, 0.25, 0.9599], ["Se", "4c", 0.0564, 0.25, 0.6239], ["Se", "4c", 0.2081, 0.25, 0.313], ["Se", "4c", 0.3675, 0.25, 0.5557]], "relaxed_in": "r²SCAN+rVV10", "starting_structure": "a calculated one from the Open Quantum Materials Database"}, "ground_state": {"method": "r²SCAN+rVV10", "program": "dft", "energy_above_hull_meV_per_atom": 34, "band_gap_eV": 0.9, "magnetic_order": "none"}, "notes_on_the_results": {"notes": ["With 2% less and more volume (steps of 0.02 in ln V), and the shape and atoms relaxed, the pressure changes by +0.46 and −0.39 GPa, which is a bulk modulus of 21.5 GPa. Each 1% of volume changes a by 0.51%, b by 0.06% and c by 0.43%.", "The r²SCAN+rVV10 gap changes by −2 meV when squeezed and by −1 meV when stretched, so dE/d ln V is 0.02 eV and dE/dP is −1.0 meV per GPa. The two sides differ, so that slope is rough.", "The least direct gap changes by −16 meV when squeezed and by +14 meV when stretched, so its dE/d ln V is 0.75 eV and its dE/dP is −35.1 meV per GPa.", "A slope of under 1 eV in the volume is within the method's error, so even its sign is unsure.", "The remaining notes are on the crystal's structure and ground state.", "The crystal lies 34 meV per atom above another structure of this formula, a measured one (COD 9011471) in space group P2_1/c, whose strongest bonds, judged by their lengths, form layers.", "At its size, the gap in r²SCAN+rVV10 is typically 20 to 40% too narrow, by our tests, and can be under half the real one."]}, "run_times": {"this_property": ["r²SCAN+rVV10 relaxation in a fixed cell, 8 runs (20 atoms, 90 k-points): from 34 s (4 steps) to 66 s (7 steps) on 16 vCPUs (AMD EPYC), summing to 6.1 min.", "r²SCAN+rVV10 single point with band energies, 3 runs (20 atoms, bands at 28 k-points): from 18 s (60 k-points) to 20 s (48 k-points) on 16 vCPUs (AMD EPYC), summing to 57 s.", "Together these used 1.9 vCPU-hours."]}}